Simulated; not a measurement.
{"formula": "Mn2Si2O7", "space_group": "C2/m", "property": "magnetic ground state among collinear orders", "method": {"name": "r²SCAN+U (U = 1.7 eV on Mn)", "program": "dft", "known_error": "On oxides and halides with a U in our tests, it told rightly whether a magnet has a net moment or is an antiferromagnet in 158 of 184, missed measured ordered moments by 0.3 μB on average, and gave an order to 10 of 11 that really have none. Its competing phases and elements may have used any of our builds. Put on one zero, their energies agreed within 0.13 meV per atom in nine of ten, but about one magnetic run in fifty ended in another state."}, "notes": ["The moments are spins alone, and a site's is that within a sphere whose radius is about 0.4 of its atom's shortest bond.", "In our tests on oxides, the gap in r²SCAN with a U missed measured ones by 0.5 eV on average, and was about as often too wide as too narrow."], "caution": "Some of these results are doubtful; see the notes after them.", "values": {"magnetic_order": "antiferromagnetic", "kind_of_order_is_decided_in_this_method": true, "net_moment_μB_per_formula_unit": 0.0, "site_moments_μB": {"Mn": [3.31, -3.31]}, "list_of_orders": [{"order": "the ground state's order (spins opposed in all of the Mn–Mn pairs at 3.03 Å, all at 3.53 Å and none at 4.75 Å)", "energy_meV_per_magnetic_atom": -8.7}, {"order": "spins opposed in all of the Mn–Mn pairs at 3.03 Å, none at 3.53 Å and all at 4.75 Å", "energy_meV_per_magnetic_atom": -6.7}, {"order": "spins opposed in all of the Mn–Mn pairs at 3.03 Å, all at 3.53 Å and all at 4.75 Å", "energy_meV_per_magnetic_atom": -6.4}, {"order": "spins opposed in all of the Mn–Mn pairs at 3.03 Å, none at 3.53 Å and none at 4.75 Å", "energy_meV_per_magnetic_atom": -4.8}, {"order": "parallel spins", "energy_meV_per_magnetic_atom": 0}]}, "structure": {"cell": {"a": 6.753, "b": 8.069, "c": 4.753, "beta": 109.55}, "sites": [["Mn", "4g", 0, 0.3133, 0], ["Si", "4i", 0.2042, 0, 0.4037], ["O", "2c", 0, 0, 0.5], ["O", "4i", 0.3983, 0, 0.7264], ["O", "8j", 0.2112, 0.1644, 0.2125]], "relaxed_in": "r²SCAN+U (U = 1.7 eV on Mn)", "starting_structure": "a calculated one from the Open Quantum Materials Database"}, "ground_state": {"method": "r²SCAN+U", "program": "dft", "energy_above_hull_meV_per_atom": 56}, "notes_on_the_results": {"notes": ["By their coarse meshes of k-points, the list's energies can be several meV off.", "In a separate calculation of its elastic constants at 0 K, a strain lowered the structure's energy, so it came out mechanically unstable. These values are for it undistorted.", "Spins are opposed in all of the Mn–Mn pairs at 3.01 Å and in all at 3.53 Å. The spins form alternating (110) layers, 1.9 to 3.1 Å apart.", "This is the lowest state found from 12 collinear starts. The list's distances and energies, per Mn, are from rougher runs with fewer k-points, on the structure relaxed from parallel spins. With the two compared states relaxed and with the full k-points, this state lies 9.1 meV per Mn below parallel spins. In rougher runs, whose k-points may differ, another magnetic order lies only 2.0 meV per Mn above the one that is given, and has a gap in r²SCAN+U that is about 0.6 eV narrower. The list leaves out further states, from −3.2 up.", "The electrons with a U may settle in several states, and this is the lowest that a search found in this cell."]}}